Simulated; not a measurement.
{"formula": "Nb4AlC3", "space_group": "P6_3/mmc", "property": "the elastic constants, and the bulk, shear and Young's moduli", "method": {"name": "small strains, starting from the crystal as relaxed in optB88-vdW", "program": "VASP 6.6.1", "run_in": "optB88-vdW", "as_run": ["VASP strained the relaxed crystal, in optB88-vdW."], "in_general": "The cell is strained slightly along each independent direction, its atoms are relaxed, and the elastic constants are read from the stresses, in the ground state's own method and magnetic order. The moduli are Hill's means for a dense polycrystal at 0 K. They say how a perfect crystal gives at first, and nothing of when it yields or breaks. Our DFT code, VASP or ABINIT gives the forces and stresses, and our own scripts fit the constants to them. Outside our DFT code they also relax the atoms, and they correct VASP's stress for its cutoff."}, "notes": ["VASP strained the relaxed crystal, in optB88-vdW."], "caution": "Some of these results are doubtful; see the notes after them.", "structure": {"cell": {"a": 3.153, "c": 24.283}, "sites": [["Nb", "4e", 0, 0, 0.1573], ["Nb", "4f", "1/3", "2/3", 0.0551], ["Al", "2c", "1/3", "2/3", 0.25], ["C", "2a", 0, 0, 0], ["C", "4f", "1/3", "2/3", 0.6085]], "relaxed_in": "optB88-vdW", "starting_structure": "a calculated one from the Materials Project"}, "values": {"bulk_modulus_in_GPa": 215, "shear_modulus_in_GPa": 144, "Young's_modulus_in_GPa": 353}, "notes_on_the_results": {"notes": ["Elastic constants in GPa (atoms relaxed under strains of about 2%, x along a and y in the plane of a and b): C₁₁ = 419, C₁₂ = 124, C₁₃ = 131, C₃₃ = 339, C₄₄ = 157.", "A polycrystal, by Hill's mean: bulk modulus 215 GPa, shear modulus 144 GPa, Young's modulus 353 GPa, Poisson's ratio 0.23.", "A strain moves atoms by up to 0.07 Å, so a constant may depend on the strain's size."]}, "run_times": {"this_calculation": ["The learned potential PET-OMat, finite-difference Hessian to precondition DFT's relaxation, 5 runs (16 atoms): 9 to 12 s each on 4 vCPUs (AMD EPYC), summing to 51 s.", "VASP, optB88-vdW relaxation in a fixed cell for the elastic constants, 5 runs (16 atoms, 972 k-points): from 11 min (3 steps) to 40 min (4 steps) on 32 vCPUs (AMD EPYC), summing to 96 min.", "VASP, optB88-vdW single point for the elastic constants (16 atoms, 972 k-points): 4.1 min on 32 vCPUs (AMD EPYC).", "Together these used 53 vCPU-hours."]}}